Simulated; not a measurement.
{"formula": "BiMg2InO6", "space_group": "R3", "property": "refractive index and optical absorption", "method": {"name": "r²SCAN by independent particles, moved to HSE06's gap, without excitons, local fields, phonons or spin–orbit coupling", "program": "dft", "known_error": "In our tests on 54 crystals with direct gaps over 1.2 eV, it missed the refractive index measured below the gap by 3% on average, while Abbe numbers were about a quarter too high, and absorption near the edge was often only half the measured."}, "notes": ["If p, d or f levels of Bi form a band edge, spin–orbit coupling mixes them, which can brighten a weak or forbidden transition, though not one that parity forbids, and can shrink the spread between polarisations.", "The onsets share the error of HSE06's gap. In our tests on 31 oxides and halides of Zn, Cd, Ga, In, Ge, Sn or Sb, HSE06's gap was nearly always narrower than the measured one, by 0.55 eV on average.", "The remaining notes are on the crystal's structure and ground state.", "The gap of an oxide of Zn, Cd, In or tetravalent Sn in r²SCAN is often half the real one."], "values": {"refractive_index_at_long_wavelengths": 2.08, "electronic_permittivity": 4.31, "refractive_index_at_589_nm": 2.19, "refractive_index_at_589_nm_by_polarisation": {"across c": 2.21, "along c": 2.15}, "birefringence_at_long_wavelengths": 0.051, "birefringence_at_589_nm": 0.054, "abbe_number": null, "onset_of_direct_absorption_at_1_per_μm_eV": 2.74, "onset_above_band_gap_eV": 0.14, "onset_of_direct_absorption_at_10_per_μm_eV": 3.35, "direct_absorption_at_589_nm_per_μm": 0, "efficiency_of_an_ideal_solar_cell_0.5_μm_thick_by_direct_absorption_percent": 7.7}, "structure": {"cell": {"a": 5.339, "c": 14.292}, "sites": [["Bi", "3a", 0, 0, 0], ["Mg", "3a", 0, 0, 0.2075], ["Mg", "3a", 0, 0, 0.7063], ["In", "3a", 0, 0, 0.4935], ["O", "9b", 0.0332, 0.3615, 0.2709], ["O", "9b", 0.0457, 0.6826, 0.7693]], "relaxed_in": "r²SCAN", "starting_structure": "a calculated one from the Alexandria database"}, "ground_state": {"method": "r²SCAN", "program": "dft", "energy_above_hull_meV_per_atom": 0, "magnetic_order": "none"}, "notes_on_the_results": {"notes": ["Every transition is moved up by 0.86 eV, which makes the least direct gap 2.66 eV, as in HSE06. The band gap in HSE06 is 2.60 eV, and without phonons nothing is absorbed between the two.", "The transition across r²SCAN's least direct gap, at Γ, is weak: its Kane energy 2|p|²/m is 0.81 eV, as a mean over polarisations (1.2 across c and 0.00 along c). That is summed over the 2 transitions within about 0.03 eV of the lowest. The first transition at that point whose mean Kane energy is 1 eV or more lies 0.29 eV higher.", "Some polarisation reaches 1 per μm at 2.70 eV, and at 2.92 eV all of them do, a spread of 0.22 eV. By axis, it is first reached at 2.70 eV across c and 2.92 eV along c.", "Up to 10 eV, the mean ε₂, smoothed, has peaks of 4.1 at 4.3 eV, 5.2 at 7.7 eV and 4.1 at 9.6 eV.", "The mean index rises by 0.1227 from 656 to 486 nm, for an Abbe number of 9.7, which doesn't count, since the crystal absorbs at or near those wavelengths.", "Sunlight (AM1.5G) offers 5.0 mA/cm² above the band gap of 2.60 eV, of which a film 500 nm thick on a mirror, with no reflection at its front, absorbs 3.6 by direct transitions. With only the radiative loss of a perfect absorber with that gap, a film's efficiency would be 7.7%."]}, "run_times": {"this_property": ["HSE06 single point with band energies (10 atoms, 98 k-points, bands at 5 k-points): 27 s on 16 vCPUs (AMD EPYC).", "r²SCAN single point with independent-particle optics, 2 runs (10 atoms, 162 k-points): 19 s (1 k-point for the optics, 15 empty bands) and 8.1 min (28 empty bands) on 4 vCPUs (AMD EPYC).", "Together these used 41 vCPU-minutes."]}}